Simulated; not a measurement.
{"formula": "Ba3SrZn4", "space_group": "P4/mmm", "property": "plasma frequency and Fermi velocity", "method": {"name": "r²SCAN", "program": "The DFT code and BoltzTraP2 26.3.1", "known_error": "In our tests on 28 metals, its plasma frequencies missed the measured ones by 13% in the median and were mostly too high, most of all in the magnets Fe and FeSn, at 1.7 and 2.6 times the measured."}, "notes": ["BoltzTraP2 interpolated the bands from 1309 irreducible k-points. The sums over the Fermi surface are at 300 K, without spin–orbit coupling. The plasma frequency is Drude's, unscreened. All electrons are taken to have one mean free path λ, which isn't calculated. Correlations that make electrons heavier are left out."], "values": {"plasma_frequency_eV": 4.32, "rms_fermi_velocity_1e5_m_per_s": 5.79, "resistivity_times_mean_free_path_1e-16_ohm_m2": 15.9, "lowest_plasma_frequency_eV": 3.89, "highest_plasma_frequency_eV": 4.52, "resistivity_times_mean_free_path_along_best_axis_1e-16_ohm_m2": 14.3, "resistivity_times_mean_free_path_along_worst_axis_1e-16_ohm_m2": 20.5}, "structure": {"cell": {"a": 4.025, "c": 16.121}, "sites": [["Ba", "1a", 0, 0, 0], ["Ba", "2g", 0, 0, 0.2552], ["Sr", "1b", 0, 0, 0.5], ["Zn", "2h", 0.5, 0.5, 0.1264], ["Zn", "2h", 0.5, 0.5, 0.3868]], "relaxed_in": "r²SCAN", "starting_structure": "a calculated one from the Alexandria database"}, "ground_state": {"method": "r²SCAN", "program": "dft", "energy_above_hull_meV_per_atom": 38, "magnetic_order": "none"}, "notes_on_the_results": {"notes": ["The plasma frequency is 4.52 eV in the ab plane and 3.89 along c, with a root mean square of 4.32. On their own k-mesh, these sums have 0.70 states per eV and atom at the Fermi level.", "The resistivity times λ is 14.3 × 10⁻¹⁶ Ω m² in the ab plane and 20.5 along c, with a harmonic mean of 15.9."]}, "run_times": {"this_property": ["r²SCAN single point with band energies (8 atoms, 196 k-points, bands at 40 k-points): 19 s on 4 vCPUs (AMD EPYC).", "r²SCAN single point with band energies, 8 runs (8 atoms, 196 k-points): from 8 s (bands at 90 k-points) to 28 s (bands at 1,309 k-points) on 16 vCPUs (AMD EPYC), summing to 2.0 min.", "BoltzTraP2, band interpolation and Boltzmann transport, 5 runs (8 atoms, 10 bands): from 6 s (40 irreducible k-points) to 25 s (1,309 irreducible k-points) on 4 vCPUs (AMD EPYC), summing to 59 s.", "Together these used 37 vCPU-minutes."]}}